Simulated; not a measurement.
{"formula": "Hf2Ni2Sn", "space_group": "P4_2/mnm", "property": "Mössbauer parameters", "of": {"nucleus": "119Sn"}, "method": {"name": "r²SCAN", "program": "dft", "known_error": "In our tests its isomer shifts missed 27 measured ones by 0.12 mm/s on average, and its splittings were typically a quarter off, and too large for tin(II)."}, "notes": ["The parameters are for atoms at rest. Velocities are for the γ ray of 23.87 keV. The splitting has the sign of eQVzz, for the excited level's tabulated quadrupole moment Q of −132 mb (Stone, IAEA, INDC(NDS)-0833, 2021).", "The isomer shift is against CaSnO₃ or SnO₂, from the density at the nucleus by a straight line that is fitted to the measured shifts of 27 sites. How well it ranks similar crystals hasn't been tested.", "Spin–orbit coupling is left out, which can move the gradients at and beside Hf and Sn. In our tests it moved some heavy elements' by next to nothing, and Bi's in Bi₂Se₃ by over half."], "structure": {"cell": {"a": 7.017, "c": 6.745}, "sites": [["Hf", "4f", 0.1524, 0.1524, 0], ["Hf", "4g", 0.3194, 0.6806, 0], ["Ni", "8j", 0.3734, 0.3734, 0.2145], ["Sn", "4d", 0, 0.5, 0.25]], "relaxed_in": "r²SCAN", "starting_structure": "a calculated one from the Materials Project"}, "values": {"sites": {"Sn": {"isomer_shift_mm_per_s": 1.48, "quadrupole_splitting_mm_per_s": -0.94, "Vzz_1e21_V_per_m2": 11.3, "asymmetry": 0, "Vzz_axis": "along c"}}}, "ground_state": {"method": "r²SCAN", "program": "dft", "energy_above_hull_meV_per_atom": 30, "magnetic_order": "none"}, "notes_on_the_results": {"notes": ["By Löwdin's projections, Sn's valence shell holds 1.30 s and 3.11 p electrons, of which the p orbital along the axis of Vzz holds 0.93 electrons, and the two across it 1.09 each on average. These counts move charge from anions to cations, so they compare only between sites with like neighbours, and to about 0.03 electron. In our tests an imbalance of under 0.2 electron followed the gradient poorly. In a few test crystals an s electron was worth about +3.6 mm/s of shift, and a p electron −0.4."]}, "run_times": {"this_property": ["r²SCAN single point with electric field gradients, 2 runs (20 atoms): 28 s (250 k-points) and 44 s (588 k-points) on 16 vCPUs (AMD EPYC).", "r²SCAN single point (20 atoms, 250 k-points): 38 s on 16 vCPUs (AMD EPYC).", "Together these used 29 vCPU-minutes."]}}